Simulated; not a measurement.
{"formula": "LaYSc", "space_group": "P4/nmm", "property": "a calculation that gave no result", "of": {"calculation": "magnetocrystalline anisotropy", "settings": {"functional": "r2SCAN", "self-consistent": false}}, "method": {"name": "magnetocrystalline anisotropy, for the crystal as relaxed in r²SCAN", "program": "dft"}, "caution": "The crystal's structure or ground state is in some doubt; see the notes after the results.", "structure": {"origin_choice": 2, "cell": {"a": 3.781, "c": 13.575}, "sites": [["La", "2c", 0.25, 0.25, 0.0961], ["Y", "2c", 0.25, 0.25, 0.7121], ["Sc", "2c", 0.25, 0.25, 0.4424]], "relaxed_in": "r²SCAN", "starting_structure": "a calculated one from the Alexandria database"}, "ground_state": {"method": "r²SCAN", "program": "dft", "energy_above_hull_meV_per_atom": 53, "magnetic_order": "antiferromagnetic", "kind_of_order_is_decided_in_this_method": false}, "notes_on_the_results": {"notes": ["The anisotropy is not settled, since the spins' response to spin–orbit coupling could not be solved.", "The remaining notes are on the crystal's structure and ground state.", "The magnetic order is undecided, since the lowest states are too close to rank with confidence. DFT often gives a metal weak moments that the real one lacks, so this one's may not be real."]}, "run_times": {"this_calculation": ["r²SCAN single point with force-theorem magnetic anisotropy, stopped by an error, 2 runs (12 atoms, 98 k-points, spin-polarised): 70 s to 2.4 min each on 16 vCPUs (AMD EPYC)."]}}